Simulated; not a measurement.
{"formula": "C6H15ClN2O", "space_group": "P2_1", "property": "relaxed structure and formation energy", "method": {"name": "r²SCAN+rVV10", "program": "dft", "known_error": "On molecular and organic crystals with hydrogen in our tests, none with a Hubbard U, it put 14 formation energies 0.1 eV per atom below their measured enthalpies, and made volumes 5% too small, on average. Its competing phases and elements may have used any of our builds. Put on one zero, their energies agreed within 0.13 meV per atom in nine of ten, but about one magnetic run in fifty ended in another state."}, "notes": ["The hull is built from a list of measured and predicted phases of these elements, in the same method. Most of those were relaxed by a learned potential and then loosely by DFT, which in a few left the potential's cell as it was.", "The formation energy leaves out zero-point energy, which matters with so much hydrogen, and in our tests those of compounds rich in N–H bonds lay 0.06 to 0.19 eV per atom below their measured enthalpies.", "The cohesive energy is relative to free atoms, and not to free molecules.", "An organic compound can lie far above the hull and still keep, since its bonds change only over high barriers.", "The groups are judged by their atoms' distances, and leave out bonds to metals.", "A label such as C1 counts that element's sites, in the structure's order.", "The formation energy is relative to graphite, H₂ molecules, O₂ molecules, N₂ molecules and Cl₂ molecules.", "Our list of phases has no other structure of this formula, so none was compared.", "In a crystal of molecules, the gap in r²SCAN+rVV10 was typically 35 to 45% narrower than by G₀W₀ in our tests."], "values": {"formation_energy_eV_per_atom": -0.362, "energy_above_hull_meV_per_atom": 74, "cohesive_energy_eV_per_atom": 4.16, "band_gap_eV": 4.97, "gap_is_direct": false, "least_direct_gap_eV": 4.98, "density_g_per_cm3": 1.26, "volume_Å3_per_atom": 8.76, "magnetic_order": "none", "covalent_groups_of_non_metals_per_formula_unit": {"C6H15N2O": 1}, "dimensions_of_bonding": 0, "is_polar": true, "nearest_neighbours_Å": {"H–N": 1.01, "C–H": 1.09, "C–O": 1.25, "H–Cl": 2.08}, "neighbours": {"C1 and C6": "3 H at 1.09 Å and 1 C at 1.52 to 1.53 Å", "C2": "1 H at 1.09 Å, 1 N at 1.49 Å and 2 C at 1.52 and 1.54 Å", "C3": "1 O at 1.25 Å, 1 N at 1.32 Å (O–C–N 124°) and 1 C at 1.52 Å", "C4": "1 H at 1.10 Å and 3 C (2 at 1.53 and 1 at 1.54 Å)", "C5": "2 H at 1.09 and 1.10 Å (106° apart) and 2 C at 1.52 and 1.53 Å (C–C–C 113°)", "H1, H2, H3, H4, H5, H7, H8, H13, H14 and H15": "1 C at 1.09 to 1.10 Å", "H6": "1 N at 1.04 Å, facing 1 O at 1.77 Å (N–H···O 164°)", "H9": "1 N at 1.01 Å, facing 1 O at 2.47 Å (N–H···O 132°)", "H10 and H11": "1 N at 1.04 Å, facing 1 Cl at 2.08 to 2.13 Å (N–H···Cl 163 to 178°)", "H12": "1 N at 1.02 Å, facing 1 Cl at 2.29 Å (N–H···Cl 151°)", "O": "1 C at 1.25 Å", "N1": "3 H at 1.04 Å and 1 C at 1.49 Å", "N2": "2 H at 1.01 and 1.02 Å (118° apart) and 1 C at 1.32 Å", "Cl": "2 H at 2.08 and 2.13 Å (95° apart)"}, "lowest_mixture_of_other_formulas": [{"formula": "CH4", "space_group": "I-43m", "share_of_atoms": 0.3, "formation_energy_eV_per_atom": -0.258, "structure_is_from": "the Materials Project"}, {"formula": "NH3·H2O", "space_group": "Pbca", "share_of_atoms": 0.28, "formation_energy_eV_per_atom": -0.675}, {"formula": "NH4Cl", "space_group": "P-43m", "share_of_atoms": 0.24, "formation_energy_eV_per_atom": -0.706, "structure_is_from": "the Materials Project"}, {"formula": "C", "share_of_atoms": 0.18}], "energy_above_that_mixture_meV_per_atom": 74}, "structure": {"cell": {"a": 7.607, "b": 4.76, "c": 12.148, "beta": 95.32}, "sites": [["C", "2a", 0.0429, -0.0296, 0.3644], ["C", "2a", 0.0747, 0.6515, 0.8225], ["C", "2a", 0.0779, 1, 0.1312], ["C", "2a", 0.1218, 0.5053, 0.7163], ["C", "2a", 0.2681, 0.6646, 0.6641], ["C", "2a", 0.3591, 0.4878, 0.5817], ["H", "2a", 0.0085, 0.8823, 0.4425], ["H", "2a", 0.041, 0.8719, 0.8071], ["H", "2a", 0.1068, 0.1735, 0.3821], ["H", "2a", 0.1407, 0.8315, 0.3324], ["H", "2a", 0.1729, 0.297, 0.7411], ["H", "2a", 0.183, 0.6723, 0.9872], ["H", "2a", 0.2116, 0.8556, 0.6243], ["H", "2a", 0.2681, 0.4189, 0.5121], ["H", "2a", 0.242, 0.3433, 0.1516], ["H", "2a", 0.2972, 0.4585, 0.9079], ["H", "2a", 0.3155, 0.8078, 0.8979], ["H", "2a", 0.3388, 0.0312, 0.1127], ["H", "2a", 0.3684, 0.7367, 0.728], ["H", "2a", 0.418, 0.3015, 0.6228], ["H", "2a", 0.4643, 0.6067, 0.5478], ["O", "2a", 0.056, 0.7544, 0.0974], ["N", "2a", 0.2268, 0.6455, 0.9092], ["N", "2a", 0.2296, 0.137, 0.1324], ["Cl", "2a", 0.4832, 0.1423, 0.8733]], "relaxed_in": "r²SCAN+rVV10", "before_relaxation": {"source": "a measured one from the Crystallography Open Database", "space_group": "P2_1", "cell": {"a": 7.577, "b": 4.897, "c": 12.569, "beta": 94.19}, "sites": [["C", "2a", 0.0499, 0, 0.3553], ["C", "2a", 0.0721, 0.6446, 0.8265], ["C", "2a", 0.0777, 0.9882, 0.1266], ["C", "2a", 0.1145, 0.5126, 0.72], ["C", "2a", 0.2628, 0.6623, 0.6703], ["C", "2a", 0.3392, 0.505, 0.5813], ["H", "2a", 0.0222, 0.9134, 0.4206], ["H", "2a", 0.0375, 0.8357, 0.8147], ["H", "2a", 0.0926, 0.1812, 0.3701], ["H", "2a", 0.1393, 0.8959, 0.3231], ["H", "2a", 0.154, 0.325, 0.7349], ["H", "2a", 0.2103, 0.6341, 0.9781], ["H", "2a", 0.2184, 0.8361, 0.6426], ["H", "2a", 0.2481, 0.4715, 0.5257], ["H", "2a", 0.2524, 0.3334, 0.1416], ["H", "2a", 0.2803, 0.4613, 0.8986], ["H", "2a", 0.297, 0.7849, 0.8948], ["H", "2a", 0.322, 0.0334, 0.1019], ["H", "2a", 0.3564, 0.6998, 0.7251], ["H", "2a", 0.3857, 0.3346, 0.6083], ["H", "2a", 0.4323, 0.6099, 0.5532], ["O", "2a", 0.0556, 0.7574, 0.0938], ["N", "2a", 0.2267, 0.629, 0.9063], ["N", "2a", 0.2334, 0.1209, 0.1269], ["Cl", "2a", 0.4789, 0.1224, 0.8752]]}}, "measured": ["Measured at an unlisted temperature: a = 7.577 Å, b = 4.897 Å, c = 12.569 Å and β = 94.19° (In et al., Acta Crystallographica B, 2001; COD 2103562). The relaxed volume is 5.8% smaller. In the measured cell, the relaxed fractional coordinates put every atom but H within 0.20 Å of its measured place, and every H within 0.36 Å. A measured place of H is often rough, above all where it was found with X-rays, which hardly see H and put it too near the atom that it is bonded to. One C atom's nearest O in the measured crystal lies at 1.21 Å, and in the relaxed one those two lie 1.25 Å apart. Either the calculation or the measurement may be at fault, since published coordinates are often much less sure than the cell."], "notes_on_the_results": {"notes": ["DFT reaches this structure both by itself and after a learned potential has taken the relaxation's first steps. No distortion of lower symmetry was looked for, except any that an order of spins or orbitals brings, so the crystal may be unstable against one.", "Its volume ends 6% smaller than in the measured structure from which it began. The calculation leaves out thermal and zero-point expansion.", "The strongest bonds, judged by their lengths, form separate C₆H₁₅ON₂ groups and single Cl atoms, and the shortest contact between those is H–O at 1.77 Å. That joins two of one kind of part, and not parts of different kinds. Between atoms other than H it is O–N at 2.78 Å.", "No moments survive from a start with parallel spins.", "The band gap is indirect, from the zone-boundary point k = (0.5, 0, −0.5) to Γ. The least direct gap lies at Γ. Here k is in the reciprocal axes of the conventional cell."]}, "run_times": {"relaxation_and_ground_state": ["The learned potential PET-MAD, first guess at the structure, which DFT may not use (50 atoms): 20 s on 4 vCPUs (Intel Xeon).", "r²SCAN+rVV10 single point, 2 runs (50 atoms, 24 k-points, spin-polarised): 13 to 15 s each on 16 vCPUs (AMD EPYC).", "r²SCAN+rVV10 relaxation, 4 runs (50 atoms): from 7 s (18 k-points, 3 steps) to 26 s (24 k-points, 11 steps) on 16 vCPUs (AMD EPYC), summing to 71 s.", "r²SCAN+rVV10 single point with band energies, 2 runs (50 atoms, 24 k-points): 16 s (bands at 37 k-points) and 27 s (bands at 77 k-points) on 16 vCPUs (AMD EPYC).", "Together these used 39 vCPU-minutes."]}}